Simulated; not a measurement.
{"formula": "BaYAuSe3", "space_group": "P2_1/m", "property": "Mössbauer parameters", "of": {"nucleus": "197Au"}, "method": {"name": "r²SCAN+rVV10", "program": "dft", "known_error": "Those of linear gold(I) were 11 to 38% too small, and those of square-planar gold(III) up to 1.9 mm/s off, most of all where the measured one is near zero."}, "notes": ["Spin–orbit coupling is left out, which can move the gradients at and beside Au. In our tests it moved some heavy elements' by next to nothing, and Bi's in Bi₂Se₃ by over half.", "The line was fitted to shifts from −1.47 to +2.45 mm/s, so one outside that range may be further off."], "caution": "The crystal's structure or ground state is in some doubt; see the notes after the results.", "values": {"sites": {"Au": {"isomer_shift_mm_per_s": null, "quadrupole_splitting_mm_per_s": 1.21, "Vzz_1e21_V_per_m2": 11.3, "asymmetry": 0.12, "Vzz_axis": "at 69° to its shortest bond (to Se)"}}}, "structure": {"cell": {"a": 8.549, "b": 4.199, "c": 9.481, "beta": 105.96}, "sites": [["Ba", "2e", 0.2069, 0.25, 0.2513], ["Y", "2e", 0.6803, 0.25, 0.1616], ["Au", "2e", 0.098, 0.25, 0.5895], ["Se", "2e", 0.0987, 0.25, 0.8684], ["Se", "2e", 0.5534, 0.25, 0.8479], ["Se", "2e", 0.7366, 0.25, 0.471]], "relaxed_in": "r²SCAN+rVV10", "starting_structure": "a calculated one from the Alexandria database"}, "ground_state": {"method": "r²SCAN+rVV10", "program": "dft", "energy_above_hull_meV_per_atom": 32, "magnetic_order": "none"}, "notes_on_the_results": {"notes": ["The parameters are for atoms at rest. Velocities are for the γ ray of 77.3 keV. The splitting has the sign of eQVzz, for the ground level's tabulated quadrupole moment Q of +547 mb (Stone, IAEA, INDC(NDS)-0833, 2021).", "At Au the isomer shift comes out as −1.62 mm/s.", "By Löwdin's projections in the DFT code, Au's d orbitals hold 9.75 electrons, and dxy + dx²−y² − (dxz + dyz)/2 − dz² is −0.02, with z along the axis of Vzz. These counts move charge from anions to cations, so they compare only between sites with like neighbours, and to about 0.03 electron. A positive imbalance makes Vzz more positive, but uneven p orbitals, which aren't counted, often outweigh it.", "The isomer shift is against a source in Pt, from the density at the nucleus by a straight line that is fitted to the measured shifts of 12 sites. It misses those by nearly a fifth of their range, so the shift isn't given as a value.", "The remaining notes are on the crystal's structure and ground state.", "Another structure of this formula, one built by analogy with a form of BaGdAuSe₃, in space group Cmcm, lies 16 meV per atom below the crystal.", "At its size, the gap in r²SCAN+rVV10 is typically 20 to 40% too narrow, by our tests, and can be under half the real one."]}, "run_times": {"this_property": ["r²SCAN+rVV10 single point with electric field gradients (12 atoms, 120 k-points): 71 s on 4 vCPUs (Intel Xeon).", "r²SCAN+rVV10 single point (12 atoms, 120 k-points): 14 s on 16 vCPUs (AMD EPYC).", "Together these used 8.5 vCPU-minutes."]}}